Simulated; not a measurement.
{"material": "amorphous Si₇₂B₁₂Al₉Y₇ oxide", "family": "silicate glasses and oxynitrides", "design": {"base": "Si", "second": "B", "second_percent": 12, "third": "Al", "third_percent": 9, "fourth": "Y", "fourth_percent": 7, "nitrogen": 0}, "nominal_atomic_percent": {"Al": 3.15, "B": 4.2, "O": 65.03, "Si": 25.17, "Y": 2.45}, "method": "One cell of this glass, which learned potentials quenched from the melt and DFT then relaxed. One cell's values scatter about the glass's. Springs kept the hot anions from pairing. So fast a quench leaves more disorder than a real glass has, and the composition may really crystallise or unmix. VASP then calculated the cells in r²SCAN+rVV10 at one k-point, without spin. A cell counts as relaxed if no force is over 0.15 eV/Å. A learned potential proposes how the ions follow a strain or a field, and directions in which it slides are pinned. That can leave one cell's modulus a fifth too high. The moduli are Voigt's averages, an upper bound. Neighbours are counted within 1.32 times the cation's usual distance to its three nearest anions, and their means are over the cations. The mean bond length averages each kind of bond's median. The formation energy is from the elements' crystals and molecules, whose runs had their own cutoff and k-meshes, with no correction. The electrons' responses are plain r²SCAN's. The spectrum is of independent electrons on a finer mesh, with the empty bands raised by HSE06's shift. Tauc's line is fitted where α is 30,000 to 200,000 per cm, and no gap is given where it ends well below the cells' lowest transitions. The index is at 633 nm, from ε∞ in a finite field, with that spectrum's dispersion.", "check_against_measurements": {"summary": "Against measurements on dense films and bulk glasses of oxides and oxynitrides, this method's mean error, and its root-mean-square error in a change, were: density 1% low and 5% (45 cases); Young's modulus 18% low and 21% (29 cases); index 1% high and 3% (34 cases); dielectric constant κ 3% low and 37% (76 cases); Tauc gap 13% low and 23% (31 cases, and 1 with no value). Over amorphous materials of all sorts, they were 1% high and 2% for 50 bond lengths, and 1% high and 13% for 53 coordination numbers. No formation energy or thermal conductivity was compared.", "properties": {"density": {"bar": "met", "least_change_taken_as_resolved": "12%"}, "Young's modulus": {"bar": "missed, with an error in a change of 21% (23% among films), against a bar of 11% and 64% for predicting no change", "least_change_taken_as_resolved": "26%"}, "refractive index": {"bar": "missed, with an error in a change of 4.1% among films, against a bar of 3.5% and 19% for predicting no change", "least_change_taken_as_resolved": "7%"}, "dielectric constant κ": {"bar": "missed, with an error in a change of 37% (45% among films), against a bar of 15% and 90% for predicting no change", "least_change_taken_as_resolved": "45%"}, "Tauc gap": {"bar": "missed, with an error in a change of 23%, against a bar of 9% and 39% for predicting no change", "least_change_taken_as_resolved": "26%"}, "mean bond length": {"bar": "missed, with an error in a change of 2.7% among films, against a bar of 2% and 22% for predicting no change", "least_change_taken_as_resolved": "4%"}, "mean coordination number": {"bar": "missed, with an error in a change of 13% (15% among films), against a bar of 10% and 69% for predicting no change", "least_change_taken_as_resolved": "17%"}}}, "atoms_in_the_cell": {"Al": 3, "B": 4, "O": 65, "Si": 25, "Y": 3}, "density_g_per_cm3": 2.482, "youngs_modulus_gpa": 60.817, "mean_coordination": 3.971, "mean_bond_length_angstrom": 1.682, "formation_energy_ev_per_atom": -2.985, "bulk_modulus_gpa": 34.786, "shear_modulus_gpa": 25.16, "failures": [], "structure_from_the_learned_potential": {"cubic_cell_side_angstrom": 11.266, "positions_angstrom": {"Al": [[6.525, 1.146, 3.447], [2.295, 11.233, 9.073], [1.55, 7.783, 4.348]], "B": [[1.924, 2.868, 1.413], [2.624, 7.509, 1.573], [1.065, 1.96, 10.452], [0.643, 9.916, 7.167]], "O": [[6.604, 0.346, 8.542], [10.966, 10.125, 6.202], [2.563, 8.565, 0.716], [10.285, 3.966, 8.01], [4.459, 9.936, 3.97], [3.949, 5.523, 5.571], [0.831, 8.577, 7.517], [3.998, 11.025, 8.803], [1.658, 10.454, 10.48], [10.824, 5.539, 6.053], [0.908, 4.503, 9.63], [10.263, 6.704, 8.318], [5.271, 9.591, 6.382], [4.876, 2.303, 8.354], [4.998, 8.32, 1.911], [4.934, 5.237, 3.034], [2.27, 7.601, 2.86], [8.169, 1.493, 3.152], [1.142, 7.138, 9.658], [3.247, 2.998, 1.093], [8.304, 10.182, 9.941], [4.534, 7.32, 7.46], [6.994, 7.503, 6.447], [5.067, 1.237, 10.679], [1.068, 2.222, 0.52], [0.931, 10.283, 1.808], [4.835, 7.451, 10.722], [6.557, 8.954, 8.481], [5.037, 4.765, 0.026], [3.884, 0.632, 5.836], [2.215, 1.691, 9.729], [8.783, 6.372, 4.777], [10.711, 0.934, 2.701], [7.139, 7.887, 0.452], [3.237, 5.454, 9.849], [10.103, 3.708, 1.612], [8.88, 5.899, 0.816], [10.32, 2.925, 4.11], [9.614, 8.382, 0.322], [2.252, 5.859, 7.578], [10.589, 9.158, 9.419], [5.606, 10.041, 0.077], [3.399, 11.075, 1.078], [9.486, 4.061, 10.444], [11.163, 2.124, 9.751], [10.216, 10.925, 0.254], [8.583, 7.685, 2.659], [5.693, 0.86, 1.903], [3.051, 6.303, 1.058], [6.449, 5.226, 5.254], [8.542, 10.425, 7.283], [5.662, 2.629, 3.922], [1.317, 3.403, 2.534], [7.478, 3.668, 1.048], [2.589, 7.737, 5.678], [5.365, 7.472, 4.342], [11.135, 7.654, 4.491], [10.993, 5.326, 3.451], [1.341, 10.914, 7.691], [6.232, 0.383, 5.041], [8.335, 5.346, 7.105], [9.458, 0.645, 5.196], [6.896, 9.506, 3.257], [8.804, 9.311, 4.958], [9.524, 10.025, 2.582]], "Si": [[9.431, 10.465, 5.918], [9.932, 5.401, 7.386], [9.622, 1.481, 3.804], [5.804, 8.312, 7.191], [4.875, 10.74, 5.337], [7.526, 10.265, 8.535], [10.4, 6.236, 4.647], [5.435, 8.772, 3.387], [10.724, 3.661, 9.519], [10.678, 10.863, 1.816], [11.027, 3.793, 2.915], [4.111, 6.067, 11.133], [5.654, 8.458, 0.429], [8.893, 4.277, 0.698], [7.632, 6.138, 5.885], [5.146, 0.827, 9.027], [3.308, 6.648, 6.596], [2.12, 10.116, 0.695], [8.555, 7.42, 1.06], [4.934, 0.137, 0.689], [9.671, 9.684, 10.631], [8.487, 9.12, 3.396], [0.033, 7.9, 8.73], [1.804, 5.773, 9.141], [5.137, 5.848, 4.455]], "Y": [[5.496, 3.565, 1.902], [3.821, 3.205, 10.188], [5.178, 2.283, 5.939]]}}, "structure_relaxed_by_dft": {"cubic_cell_side_angstrom": 11.258, "positions_angstrom": {"Al": [[6.498, 1.161, 3.471], [2.29, 11.23, 9.069], [1.563, 7.782, 4.32]], "B": [[1.925, 2.86, 1.421], [2.637, 7.516, 1.554], [1.064, 1.94, 10.447], [0.659, 9.907, 7.186]], "O": [[6.597, 0.34, 8.576], [10.928, 10.046, 6.255], [2.565, 8.579, 0.702], [10.306, 3.961, 7.983], [4.426, 9.916, 3.964], [3.961, 5.505, 5.572], [0.92, 8.578, 7.55], [3.991, 10.995, 8.817], [1.634, 10.483, 10.484], [10.835, 5.541, 6.018], [0.928, 4.481, 9.619], [10.314, 6.696, 8.296], [5.25, 9.576, 6.382], [4.833, 2.281, 8.328], [4.996, 8.301, 1.901], [4.945, 5.246, 3.022], [2.295, 7.602, 2.845], [8.148, 1.5, 3.21], [1.165, 7.121, 9.68], [3.248, 3.004, 1.099], [8.305, 10.156, 9.943], [4.526, 7.301, 7.466], [6.99, 7.512, 6.457], [5.055, 1.245, 10.675], [1.075, 2.203, 0.523], [0.928, 10.286, 1.82], [4.849, 7.456, 10.693], [6.531, 8.944, 8.502], [5.047, 4.76, 0.016], [3.813, 0.594, 5.839], [2.217, 1.692, 9.713], [8.781, 6.394, 4.774], [10.685, 0.948, 2.697], [7.149, 7.892, 0.447], [3.256, 5.451, 9.825], [10.091, 3.691, 1.607], [8.868, 5.886, 0.819], [10.313, 2.933, 4.122], [9.634, 8.363, 0.315], [2.245, 5.846, 7.565], [10.597, 9.149, 9.399], [5.612, 10.048, 0.083], [3.398, 11.083, 1.083], [9.497, 4.07, 10.423], [11.153, 2.111, 9.744], [10.216, 10.918, 0.251], [8.584, 7.683, 2.655], [5.696, 0.872, 1.911], [3.057, 6.31, 1.024], [6.456, 5.239, 5.255], [8.504, 10.417, 7.282], [5.621, 2.64, 3.93], [1.306, 3.39, 2.54], [7.475, 3.641, 1.019], [2.594, 7.717, 5.653], [5.362, 7.47, 4.347], [11.139, 7.666, 4.459], [10.969, 5.334, 3.421], [1.332, 10.938, 7.684], [6.17, 0.389, 5.043], [8.356, 5.37, 7.106], [9.502, 0.625, 5.206], [6.878, 9.501, 3.251], [8.792, 9.303, 4.953], [9.499, 10.033, 2.573]], "Si": [[9.416, 10.44, 5.935], [9.956, 5.402, 7.362], [9.617, 1.484, 3.825], [5.791, 8.306, 7.201], [4.834, 10.718, 5.337], [7.511, 10.251, 8.547], [10.394, 6.25, 4.621], [5.417, 8.762, 3.381], [10.728, 3.65, 9.498], [10.665, 10.864, 1.817], [11.011, 3.791, 2.913], [4.129, 6.068, 11.105], [5.661, 8.46, 0.421], [8.891, 4.265, 0.682], [7.636, 6.153, 5.888], [5.132, 0.817, 9.026], [3.307, 6.637, 6.587], [2.114, 10.127, 0.7], [8.561, 7.413, 1.057], [4.936, 0.149, 0.697], [9.683, 9.671, 10.619], [8.469, 9.12, 3.391], [0.08, 7.895, 8.733], [1.815, 5.759, 9.134], [5.146, 5.847, 4.451]], "Y": [[5.5, 3.567, 1.895], [3.818, 3.206, 10.176], [4.998, 2.308, 5.915]]}}, "run_times": ["melt and quench on the learned potential PET-MAD-S 1.6 (with VASP's single points, to correct its pressure), 6 runs (100 to 103 atoms): 4,561 to 7,177 s each on 4 vCPUs (AMD EPYC, Intel Xeon).", "r²SCAN+rVV10 relaxation in VASP, 6 runs (100 to 103 atoms): 313 to 926 s each on 16 vCPUs (AMD EPYC).", "r²SCAN response to a field in VASP, 4 runs (100 to 103 atoms): 845 to 1,879 s each on 16 vCPUs (AMD EPYC, Intel Xeon).", "r²SCAN+rVV10 force constants in VASP, 4 runs (100 to 103 atoms): 627 to 889 s each on 16 vCPUs (AMD EPYC).", "r²SCAN+rVV10 elastic constants in VASP, 6 runs (100 to 103 atoms): 819 to 2,569 s each on 16 vCPUs (AMD EPYC, Intel Xeon).", "HSE06 levels in VASP, 4 runs (100 to 103 atoms): 186 to 209 s each on 16 vCPUs (AMD EPYC).", "r²SCAN optical spectrum in VASP, 4 runs (100 to 103 atoms): 501 to 785 s each on 16 vCPUs (AMD EPYC).", "r²SCAN response to a field in VASP (again, by damped steps, as the Born charges had missed their sum rule) (103 atoms): 2,459 s on 16 vCPUs (AMD EPYC)."]}